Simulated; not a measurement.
{"formula": "MgAg4Ga4", "space_group": "C2/m", "property": "relaxed structure and formation energy", "method": {"name": "r²SCAN", "program": "dft", "known_error": "On alloys and other crystals with few anions or none in our tests, it missed measured formation enthalpies by 0.05 eV per atom and volumes by 1.5% on average. Its competing phases and elements may have used any of our builds. Put on one zero, their energies agreed within 0.13 meV per atom in nine of ten, but about one magnetic run in fifty ended in another state."}, "notes": ["A learned potential took the relaxation's first steps, and DFT finished it. No distortion of lower symmetry was looked for, except any that an order of spins or orbitals brings, so the crystal may be unstable against one.", "The hull is built from a list of measured and predicted phases of these elements, in the same method. Most of those were relaxed by a learned potential and then loosely by DFT, which in a few left the potential's cell as it was.", "In our tests the cohesive energies of 22 transition metals missed by 0.4 eV per atom on average, and a compound carries its elements' errors in proportion.", "The states at the Fermi level are averaged over about 0.1 eV.", "A label such as Ag1 counts that element's sites, in the structure's order.", "The formation energy is relative to hcp Mg, fcc Ag and α-Ga.", "Our list of phases has no other structure of this formula, so none was compared."], "values": {"formation_energy_eV_per_atom": 0.014, "energy_above_hull_meV_per_atom": 76, "cohesive_energy_eV_per_atom": 2.71, "band_gap_eV": 0.0, "states_at_fermi_level_per_eV_per_atom": 0.33, "unenhanced_sommerfeld_coefficient_mJ_per_K2_per_mol_of_atoms": 0.79, "density_g_per_cm3": 7.61, "volume_Å3_per_atom": 17.81, "magnetic_order": "none", "dimensions_of_bonding": 3, "is_polar": false, "nearest_neighbours_Å": {"Ag–Ga": 2.67, "Ga–Ga": 2.68, "Mg–Ag": 2.85}, "neighbours": {"Mg": "8 Ag (4 at 2.85, 2 at 2.94 and 2 at 3.08 Å) and 4 Ga at 2.88 Å [cuboctahedron]", "Ag1": "7 Ga at 2.67 to 3.01 Å, 3 Ag (2 at 2.96 and 1 at 3.00 Å) and 1 Mg at 3.08 Å", "Ag2": "5 Ga at 2.76 to 2.97 Å, 3 Mg (2 at 2.85 and 1 at 2.94 Å) and 4 Ag (2 at 2.93 and 2 at 2.96 Å) [cuboctahedron]", "Ga1": "5 Ag at 2.67 to 2.86 Å and 4 Ga (2 at 2.68 and 2 at 2.78 Å)", "Ga2": "2 Ga at 2.68 Å, 7 Ag at 2.77 to 3.01 Å and 2 Mg at 2.88 Å"}, "lowest_mixture_of_other_formulas": [{"formula": "Ag3Ga", "space_group": "R3", "share_of_atoms": 0.593, "formation_energy_eV_per_atom": -0.014, "structure_is_by_analogy": true}, {"formula": "Mg2Ga5", "space_group": "I4/mmm", "share_of_atoms": 0.389, "formation_energy_eV_per_atom": -0.137, "structure_is_from": "the Materials Project"}, {"formula": "Ga", "share_of_atoms": 0.018}], "energy_above_that_mixture_meV_per_atom": 76}, "structure": {"cell": {"a": 9.088, "b": 4.127, "c": 8.592, "beta": 95.82}, "sites": [["Mg", "2a", 0, 0, 0], ["Ag", "4i", 0.0812, 0, 0.6608], ["Ag", "4i", 0.3182, 0, 0.1049], ["Ga", "4i", 0.213, 0, 0.3947], ["Ga", "4i", 0.3842, 0, 0.7875]], "relaxed_in": "r²SCAN", "before_relaxation": {"source": "a calculated one from the Alexandria database", "space_group": "C2/m", "cell": {"a": 9.083, "b": 4.284, "c": 8.604, "beta": 93.55}, "sites": [["Mg", "2a", 0, 0, 0], ["Ag", "4i", 0.0821, 0, 0.6658], ["Ag", "4i", 0.3189, 0, 0.0994], ["Ga", "4i", 0.2145, 0, 0.3931], ["Ga", "4i", 0.3887, 0, 0.7812]]}}, "notes_on_the_results": {"notes": ["No lower state came from starting with parallel spins."]}, "run_times": {"relaxation_and_ground_state": ["The learned potential PET-MAD, first guess at the structure, which DFT may not use (9 atoms): 12 s on 4 vCPUs (Intel Xeon).", "r²SCAN single point, 4 runs (9 atoms): from 9 s to 18 s (both of those: 192 k-points, spin-polarised, light settings) on 4 vCPUs (AMD EPYC), summing to 53 s.", "r²SCAN single point (9 atoms, 576 k-points): 12 s on 16 vCPUs (AMD EPYC).", "r²SCAN relaxation, 2 runs (9 atoms): 14 s (240 k-points, 6 steps) and 17 s (576 k-points, 7 steps) on 16 vCPUs (AMD EPYC).", "r²SCAN single point with band energies (9 atoms, 300 k-points, bands at 368 k-points): 20 s on 16 vCPUs (AMD EPYC).", "Together these used 21 vCPU-minutes."]}}